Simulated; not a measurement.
{"step": "Al(CH3)F* → AlF* + CH3*", "face": "Pt(111)", "about": "Part of a network of reactions for the thermal atomic layer deposition of Pt on itself. The slab was cut from the crystal at rev-vdW-DF2's lattice (a = 3.954 Å), and is 6.8 Å thick, with its lowest 50% of atoms held. In rev-vdW-DF2's tests of this slab with Cl, CO and an adatom, a finer k-mesh than the energies' moved an energy of adsorption by up to 0.02 eV (1.5%), a wider cell (where the site was the same) by 0.03 eV (1.7%), and more held layers by 0.04 eV (2.7%), where the percentages are of those energies' mean size.", "method": "Plane-wave PAW DFT in our DFT code. rev-vdW-DF2 made the structures and vibrations, from starts that learned potentials proposed, and r²SCAN+rVV10, optB88-vdW and RPBE are single points on those structures. optB88-vdW is close kin to rev-vdW-DF2, so their agreement shows little, and RPBE has no dispersion, so it binds large fragments too weakly. A star marks what is adsorbed. Each fragment is alone in its cell on a clean face, where a film that grows is crowded and rough. Energies are electronic, with no zero-point energy unless they say so. The slab is Pt76, with its lowest 38 atoms held, in a cell of 1.29 nm² by 22.5 Å, with a dipole correction. Its k-mesh is 2×2 shifted for structures and 3×3 shifted for energies, which are extrapolated from a Gaussian smearing of 0.2 eV. Each energy had a search for lower electronic states. rev-vdW-DF2's also tested for a magnet, and the other methods have spin only where it found one. Wavenumbers are with the slab held still, so by the reduced mass the stretch of a bond to one of its atoms is too low, by up to about half where that atom is much the lighter. Reactants and products are each at their lowest found, and apart, from runs that aren't among those timed here. Atoms count as bonded within 1.22 times the sum of their covalent radii plus 0.1 Å, and hollows of different stacking aren't told apart.", "search": "The learned potential PET-MAD began 18 scans and 40 guesses with the bonds half made, and refined the lowest, which it also tried at 24 other places. Another learned potential climbed from 32 copies of the lowest tops. DFT tried 1 of the lowest paths, and a lower one may exist. Moves between sites and conformers are taken to be faster than the step. One calculator jumped between all these structures, which is the likely cause of any warning on its trajectory's energy.", "known_errors": ["Against 15 barriers of small molecules on Ru, Rh, Ir and NiAl, derived from measurements (three are those of functionals that match molecular beams, one of them RPBE), the mean absolute error was 0.41 eV (46% of the mean size) in rev-vdW-DF2, 0.50 (55%) in r²SCAN+rVV10, 0.35 (39%) in optB88-vdW and 0.16 (18%) in RPBE. On average rev-vdW-DF2 put the 7 from the gas 0.56 eV (77%) too low, the 5 splittings on the surface 0.29 eV (31%) too low and the 3 recombinations 0.28 eV (22%) too high. In rev-vdW-DF2, 29 differences between them of over 0.2 eV (0.87 on average) were 58% off, and 86% had the right sign. So rev-vdW-DF2 missed our pass mark (0.2 eV and 25%, with differences under 50% off and 85% right in sign). RPBE met it. Trends between faces are barely tested. No measured case had a halogen, a precursor or a large ligand, or was on Mo or a silicide.", "In all 26 whole reactions that were checked against tabulated enthalpies (of metal halides, carbonyls and RuO₄), all four methods put the way from the gaseous precursor to the film too far uphill, by a mean 1.6 to 1.9 eV a molecule (47% to 57% of the mean size). Their spread doesn't show this error, and how it's shared among the steps is unknown.", "A random 162 steps were searched again on PET-MAD alone, about three times as hard and from another seed. In rev-vdW-DF2 its top was over 0.1 eV lower (about 14% of a typical barrier) in 24, and that much higher in 11. Only 10 of the lower ones were converged saddles that lead to the products, and those were at most 0.5 eV lower.", "As a test of the program alone, VASP made r²SCAN+rVV10 single points on the same structures for 1099 steps of smaller fragments without spin. Its barriers differed from our DFT code's by a mean 0.004 eV (0.6% of their mean size), and by at most 0.03."], "outcome": "The top is a saddle that was converged on DFT's forces, with a negative curvature along its mode. DFT relaxations from its two sides gave the structures before and after it. Those could stop at 0.05 eV/Å, so either may be a shelf and no true minimum. The Al–C distance is already 2.65 Å in the minimum before this saddle, as such a bond is stretched in the reactant too.", "top_above_the_reactants_eV": {"rev-vdW-DF2": 0.0, "r²SCAN+rVV10": 0.01, "optB88-vdW": -0.01, "RPBE": -0.01, "range": "0.02 eV, of values near zero (0.02 eV without RPBE)"}, "reaction_energy_eV": {"rev-vdW-DF2": -0.37, "r²SCAN+rVV10": -0.36, "optB88-vdW": -0.38, "RPBE": -0.4, "range": "0.04 eV, 11% of their mean size (0.02 eV without RPBE)", "signs": "agree"}, "rates": {"about": "By transition-state theory, at kT/h over the highest in free energy of the top and the two sides, with no tunnelling, diffusion or count of equivalent paths. Where two fragments meet, a constant is per site, and is to be multiplied by both coverages. The adsorbate's atoms vibrate harmonically on a rigid slab, with imaginary modes and those under 50 cm⁻¹ raised to that, which understates the entropy of what is loosely bound.", "°C": [200, 300, 400], "forward": {"rev-vdW-DF2_zero_point_change_to_the_top_eV": -0.01, "rev-vdW-DF2_prefactor_over_the_top_at_300_°C_per_s": "2.5e+12", "log10_rate_constant_per_s": {"rev-vdW-DF2": [12.4, 12.4, 12.4], "r²SCAN+rVV10": [12.3, 12.3, 12.4], "optB88-vdW": [12.5, 12.5, 12.5], "RPBE": [12.6, 12.5, 12.5], "range": [0.3, 0.2, 0.1], "range_without_RPBE": [0.2, 0.2, 0.1]}}, "backward": {"rev-vdW-DF2_zero_point_change_to_the_top_eV": 0.0, "rev-vdW-DF2_prefactor_over_the_top_at_300_°C_per_s": "9.5e+11", "log10_rate_constant_per_s": {"rev-vdW-DF2": [8.0, 8.7, 9.2], "r²SCAN+rVV10": [8.1, 8.8, 9.2], "optB88-vdW": [8.0, 8.7, 9.2], "RPBE": [7.8, 8.6, 9.1], "range": [0.3, 0.2, 0.1], "range_without_RPBE": [0.1, 0.1, 0.0]}}}, "in_rev-vdW-DF2": {"apart": {"Al(CH3)F*": "Al to 3 Pt; C to 1 Pt", "AlF*": "Al to 3 Pt", "CH3*": "C to 1 Pt"}, "along_the_path": {"before": {"eV_against_the_top_on_the_structures_mesh": 0.0, "parting_Al1–C2_Å": 2.65, "bonded": "Al to 3 Pt; C to 1 Pt"}, "top": {"eV_against_the_top_on_the_structures_mesh": 0.0, "parting_Al1–C2_Å": 2.84, "bonded": "Al to 4 Pt; C to 1 Pt"}, "after": {"eV_against_the_top_on_the_structures_mesh": -0.28, "parting_Al1–C2_Å": 3.55, "bonded": "Al to 3 Pt; C to 1 Pt"}}, "at_the_top": {"bonds_to_the_slab_Å": {"Al1–Pt(s)": [2.38, 2.38, 2.75, 3.13], "C2–Pt(s)": [2.1]}, "own_bonds_Å": {"C2–H3": 1.1, "C2–H4": 1.1, "C2–H5": 1.1, "Al1–F6": 1.65}, "bader_charge_e": 1.31, "bader_charges_e": {"Al1": 2.2, "C2": -0.13, "H3": 0.03, "H4": 0.04, "H5": 0.03, "F6": -0.86}, "work_function_eV": {"clean": 5.95, "with_it": 5.9}, "d_band_centre_of_the_bonded_atoms_when_clean_eV": -2.18, "largest_move_of_a_slab_atom_Å": 0.33, "wavenumbers_cm-1": "44i 89 97 103 142 167 247 268 476 763 777 845 1195 1383 1411 2928 3011 3029", "structure_Å": "Al1 0.00 0.00 1.86; C2 1.11 2.56 2.36; H3 0.13 2.57 2.85; H4 1.54 3.57 2.42; H5 1.79 1.86 2.85; F6 -0.06 -0.14 3.50; Pt(s) -1.02 -2.34 0.05; Pt(s) -1.45 0.44 0.03; Pt(s) 1.31 -0.76 0.03; Pt(s) 0.90 2.10 0.32"}}, "notes_on_the_results": {"doubts": ["Al(CH3)F* is 0.49 eV higher in rev-vdW-DF2 in the lowest pose found with no bond past the usual limit."]}, "run_times": ["a search for a fragment's poses with the learned potential PET-MAD (82 atoms): 374 s on 16 vCPUs (AMD EPYC).", "a search for a step's saddles with the learned potential PET-MAD (82 atoms): 822 s on 16 vCPUs (AMD EPYC).", "rev-vdW-DF2 search for a saddle and its ends in our DFT code, with the learned potential PET-MAD choosing the steps, 2 runs (82 atoms): 549 to 829 s each on 16 vCPUs (AMD EPYC, Intel Xeon).", "rev-vdW-DF2 relaxation of a slab in our DFT code (76 atoms): 85 s on 16 vCPUs (Intel Xeon).", "rev-vdW-DF2 single point on a slab in our DFT code, with a search for lower electronic states, 3 runs (76 to 82 atoms): 46 to 904 s each on 16 vCPUs (AMD EPYC, Intel Xeon).", "r²SCAN+rVV10 single point on a slab in our DFT code, with a search for lower electronic states, 2 runs (76 to 82 atoms): 208 to 484 s each on 16 vCPUs (AMD EPYC, Intel Xeon).", "optB88-vdW single point on a slab in our DFT code, with a search for lower electronic states, 2 runs (76 to 82 atoms): 71 to 188 s each on 16 vCPUs (AMD EPYC, Intel Xeon).", "RPBE single point on a slab in our DFT code, with a search for lower electronic states, 2 runs (76 to 82 atoms): 51 to 78 s each on 16 vCPUs (AMD EPYC).", "searches for saddles and their ends with a learned potential, and not DFT (82 atoms): 22 s on one shared H100.", "rev-vdW-DF2 force constants of an adsorbate by finite differences in our DFT code (82 atoms): 746 s on 16 vCPUs (AMD EPYC)."]}